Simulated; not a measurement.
{"formula": "ScRu4Sn3", "space_group": "I4/mmm", "property": "orbital make-up of the electronic states", "method": {"name": "r²SCAN, with Löwdin's projections of the states", "program": "our DFT code", "known_error": "In our tests on 61 crystals, our DFT code and VASP agreed within 0.05 eV on a centre and 1 point on a share nine times in ten, but another choice of orbitals often changes a share by 10 to 60% of itself, and typically moves a centre by 0.1 eV, or by 0.3 for an early metal's d and 0.7 for a metal's p."}, "notes": ["Our DFT code projects the states on free atoms' orbitals, made orthogonal by Löwdin's method, and our own script averages over energy, so counts and shares are approximate.", "A shell's centre is the mean energy of the middle 80% of its filled states, over all its element's atoms, and its marks are the means around their 10% and 90% points. Its count includes its share of the bonds, so a formally empty shell has one too.", "Energies are from the Fermi level, and states are counted down to −12 eV, or −17 for Sc 3d, Sn 5s and Sn 5p. A shell may have gaps between its marks, so its centre is a mean and needn't be a level. Weight in a distant band can pull a mark far out, and the centre too.", "Densities of states are of both spins, and are converged to about 5%, except beside narrow peaks and in dips. Those at the Fermi level are averaged over about 0.1 eV, so beside a steep edge they take in its tail.", "The rest of the states lies in shells that aren't named, such as most elements' outer s, or in no orbital, as between the atoms. Most metals' empty p shells aren't projected on, so their neighbours' counts and shares take in part of that weight.", "The d shell of Sc is wide enough to take in part of the neighbours' states, so its weight in the filled states and at the Fermi level can be too high.", "These states are calculated without spin–orbit coupling, which would split Sn 5p."], "structure": {"cell": {"a": 4.514, "c": 12.753}, "sites": [["Sc", "2a", 0, 0, 0], ["Ru", "8g", 0, 0.5, 0.1287], ["Sn", "2b", 0, 0, 0.5], ["Sn", "4e", 0, 0, 0.2469]], "relaxed_in": "r²SCAN", "starting_structure": "a calculated one from the Alexandria database"}, "values": {"filled_shells": {"Sc 3d": {"electrons_per_atom": 1.8, "centre_eV": -2.4, "lower_mark_eV": -5.5, "upper_mark_eV": -0.9}, "Ru 4d": {"electrons_per_atom": 7.6, "centre_eV": -2.22, "lower_mark_eV": -4.6, "upper_mark_eV": -0.8}, "Sn 5s": {"electrons_per_atom": 1.2, "centre_eV": -8.67, "lower_mark_eV": -10.5, "upper_mark_eV": -5.3}, "Sn 5p": {"electrons_per_atom": 2.6, "centre_eV": -4.14, "lower_mark_eV": -7.3, "upper_mark_eV": -1.7}}, "states_at_the_fermi_level_per_eV_per_atom": 0.18, "mean_states_per_eV_per_atom_in_ranges_from_the_fermi_level": {"−1.5 to 0 eV": 1.01, "−0.3 to 0 eV": 0.23, "0 to 0.3 eV": 0.17, "0 to 1.5 eV": 0.49}, "shares_at_the_fermi_level_percent": {"Ru 4d": 64, "Sn 5p": 13, "Sc 3d": 11, "Sn 5s": 2, "the rest": 10}, "states_at_the_fermi_level_per_eV_per_atom_of_its_element": {"Sc 3d": 0.16, "Ru 4d": 0.24, "Sn 5s": 0.009, "Sn 5p": 0.066}}, "ground_state": {"method": "r²SCAN", "program": "our DFT code", "energy_above_hull_meV_per_atom": 0, "magnetic_order": "none"}, "notes_on_the_results": {"notes": ["Within 1.5 eV of the Fermi level the density of states, per eV and atom and averaged over about 0.1 eV, is highest (1.73) at −1.05 eV. It stays above half of that from −2.63 to −0.58 eV, which reaches beyond those 1.5 eV. Within 1.5 eV of the Fermi level it is lowest (0.14) at +0.45 eV."]}, "run_times": {"this_property": ["Our DFT code, r²SCAN single point with density of states (8 atoms, 8×8×8 k-mesh, 16×16×16 k-mesh for the density of states): 20 s on 16 vCPUs (AMD EPYC)."]}}